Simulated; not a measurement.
{"formula": "Ti3TlC", "space_group": "Pm-3m", "property": "orbital make-up of the electronic states", "method": {"name": "r²SCAN, with Löwdin's projections of the states", "program": "our DFT code", "known_error": "In our tests on 61 crystals, our DFT code and VASP agreed within 0.05 eV on a centre and 1 point on a share nine times in ten, but another choice of orbitals often changes a share by 10 to 60% of itself, and typically moves a centre by 0.1 eV, or by 0.3 for an early metal's d and 0.7 for a metal's p."}, "notes": ["Our DFT code projects the states on free atoms' orbitals, made orthogonal by Löwdin's method, and our own script averages over energy, so counts and shares are approximate.", "A shell's centre is the mean energy of the middle 80% of its filled states, over all its element's atoms, and its marks are the means around their 10% and 90% points. Its count includes its share of the bonds, so a formally empty shell has one too.", "Energies are from the Fermi level, and states are counted down to −17 eV. A shell may have gaps between its marks, so its centre is a mean and needn't be a level. Weight in a distant band can pull a mark far out, and the centre too.", "Densities of states are of both spins, and are converged to about 5%, except beside narrow peaks and in dips. Those at the Fermi level are averaged over about 0.1 eV, so beside a steep edge they take in its tail.", "The rest of the states lies in shells that aren't named, such as most elements' outer s, or in no orbital, as between the atoms. Most metals' empty p shells aren't projected on, so their neighbours' counts and shares take in part of that weight.", "These states are calculated without spin–orbit coupling, which would split Tl 6p."], "caution": "The crystal's structure or ground state is in some doubt; see the notes after the results.", "values": {"filled_shells": {"Ti 3d": {"electrons_per_atom": 2.8, "centre_eV": -2.11, "lower_mark_eV": -6.3, "upper_mark_eV": -0.3}, "Tl 6s": {"electrons_per_atom": 1.3, "centre_eV": -7.96, "lower_mark_eV": -8.5, "upper_mark_eV": -6.0}, "Tl 6p": {"electrons_per_atom": 2.7, "centre_eV": -2.59, "lower_mark_eV": -5.2, "upper_mark_eV": -1.7}, "C 2p": {"electrons_per_atom": 3.4, "centre_eV": -3.79, "lower_mark_eV": -5.2, "upper_mark_eV": -2.5}}, "states_at_the_fermi_level_per_eV_per_atom": 0.58, "mean_states_per_eV_per_atom_in_ranges_from_the_fermi_level": {"−1.5 to 0 eV": 0.43, "−0.3 to 0 eV": 0.64, "0 to 0.3 eV": 0.53, "0 to 1.5 eV": 1.01}, "shares_at_the_fermi_level_percent": {"Ti 3d": 96, "C 2p": 1, "Tl 6p": 1, "the rest": 3}, "states_at_the_fermi_level_per_eV_per_atom_of_its_element": {"Ti 3d": 0.92, "Tl 6s": 0.0, "Tl 6p": 0.023, "C 2p": 0.031}}, "structure": {"cell": {"a": 4.242}, "sites": [["Ti", "3c", 0, 0.5, 0.5], ["Tl", "1a", 0, 0, 0], ["C", "1b", 0.5, 0.5, 0.5]], "relaxed_in": "r²SCAN", "starting_structure": "a calculated one from the Materials Project"}, "ground_state": {"method": "r²SCAN", "program": "our DFT code", "energy_above_hull_meV_per_atom": 15, "magnetic_order": "antiferromagnetic"}, "notes_on_the_results": {"notes": ["Within 1.5 eV of the Fermi level the density of states, per eV and atom and averaged over about 0.1 eV, is highest (1.58) at +0.75 eV. Within 1.5 eV of the Fermi level it is lowest (0.14) at −1.25 eV.", "The remaining notes are on the crystal's structure and ground state.", "DFT often gives a metal weak moments that the real one lacks, so this one's may not be real."]}, "run_times": {"this_property": ["Our DFT code, r²SCAN single point with density of states (10 atoms, 405 k-points, 2,048-point k-mesh for the density of states, spin-polarised): 20 s on 16 vCPUs (AMD EPYC)."]}}